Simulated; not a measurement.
{"formula": "LaAlSn", "space_group": "I4_1md", "property": "Bader charges", "method": {"name": "r²SCAN, with Bader's analysis of the density", "program": "our DFT code", "known_error": "In our tests on over 100 crystals, our DFT code's and VASP's mean charges of an element differed by 0.01 e in the median, and by about 0.3 e at most, in perchlorates, where our DFT code's match a calculation with all the electrons."}, "notes": ["A Bader charge is not an oxidation state: in a salt it's usually smaller, and in an alloy it also counts how the atoms share the space.", "Our own script averages the atoms' charges, and gives any maximum of the density on a bond between two like atoms of a non-metal or metalloid to those atoms.", "Electrons between the atoms, as in an electride, count as an atom's unless the density has a maximum there.", "The values leave out spin–orbit coupling."], "caution": "The crystal's structure or ground state is in some doubt; see the notes after the results.", "values": {"mean_charges_e": {"La": 1.36, "Al": 0.71, "Sn": -2.07}, "mean_basin_volumes_Å3": {"La": 25.5, "Al": 17.3, "Sn": 38.3}}, "structure": {"cell": {"a": 4.543, "c": 15.708}, "sites": [["La", "4a", 0, 0, 0], ["Al", "4a", 0, 0, 0.4163], ["Sn", "4a", 0, 0, 0.5823]], "relaxed_in": "r²SCAN", "starting_structure": "a calculated one from the Alexandria database"}, "ground_state": {"method": "r²SCAN", "program": "our DFT code", "energy_above_hull_meV_per_atom": 0, "magnetic_order": "none"}, "notes_on_the_results": {"notes": ["The remaining notes are on the crystal's structure and ground state.", "The ground state's bands, in r²SCAN, touch or overlap only slightly, and that functional can close a real gap."]}, "run_times": {"this_property": ["Our DFT code, r²SCAN single point with Bader charges (6 atoms, 512 k-points): 22 s on 4 vCPUs (AMD EPYC)."]}}